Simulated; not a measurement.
{"formula": "GaS", "space_group": "P6_3/mmc", "property": "one free layer's structure and bands, and the energy to peel it off the crystal", "method": {"name": "r²SCAN+rVV10, with HSE06 for the gap that is marked so", "program": "dft", "known_error": "In our tests its exfoliation energies lay within the wide scatter of measurements for three crystals and 35% under the one measurement for a fourth, the gaps of 11 monolayers were on average a fifth narrower than tunnelling spectra give on a substrate (which itself narrows them), and the ionisation energies of three dichalcogenides were within 0.15 eV of the usual values on a substrate, so that with the narrow gaps their affinities came out 0.4 to 0.6 eV too large, while wide-gap BN's ionisation energy was 1.5 eV too small. Those tests were all without HSE06."}, "notes": ["The layer's values leave out spin–orbit coupling.", "The shortest contact between the crystal's layers is S–S.", "The layer was relaxed with about 14 Å of vacuum between its images, keeping its symmetry, and wasn't tested for distortions or unstable vibrations. Its cell is converged to about 0.3% by its stress, with any steps made between relaxations in fixed cells.", "The space group and the ground state are the bulk crystal's, as are the sizes of the errors in the later notes, though their warnings about the method hold for the layer too.", "The remaining notes are on the crystal's structure and ground state.", "The gap in r²SCAN+rVV10 is typically 20 to 30% too narrow, by our tests."], "caution": "Some of these results are doubtful; see the notes after them.", "values": {"exfoliation_energy_meV_per_Å2": 15.2, "exfoliation_energy_meV_per_atom": 42, "layer_band_gap_eV": 2.8, "layer_gap_is_direct": false, "layer_least_direct_gap_eV": 3.25, "layer_valence_top_at": "a point 0.2 of the way from Γ to K", "layer_conduction_bottom_at": "M", "layer_band_gap_hse06_eV": 3.27, "layer_ionisation_energy_eV": 6.49, "layer_electron_affinity_eV": 3.69, "layer_magnetic_order": "none", "layer_thickness_between_outermost_nuclei_Å": 4.58, "layer_strain_when_freed_percent": 0.0, "layer_spacing_in_the_crystal_Å": 7.78, "shortest_contact_between_layers_Å": 3.81}, "structure": {"free_layer": {"layer_group_in_its_standard_setting": "p-6m2", "cell": {"a": 3.579, "b": 3.579, "gamma": 120.0}, "columns": ["element", "x", "y", "height_Å"], "atoms": [["Ga", 0.6667, 0.3333, -1.219], ["Ga", 0.6667, 0.3333, 1.219], ["S", 0.3333, 0.6667, -2.292], ["S", 0.3333, 0.6667, 2.292]], "relaxed_in": "r²SCAN+rVV10"}, "bulk_crystal": {"cell": {"a": 3.579, "c": 15.565}, "sites": [["Ga", "4f", "1/3", "2/3", 0.1717], ["S", "4f", "1/3", "2/3", 0.6029]], "relaxed_in": "r²SCAN+rVV10", "starting_structure": "a measured one from the Crystallography Open Database"}}, "ground_state": {"method": "r²SCAN+rVV10", "program": "dft", "energy_above_hull_meV_per_atom": 0, "magnetic_order": "none"}, "notes_on_the_results": {"notes": ["Where the edges lie is less sure than the gap, since other valleys may come close.", "In HSE06, by the DFT code, at the same positions and without spin–orbit coupling, the layer's gap is 3.27 eV, indirect by 0.50 eV. The crystal's gap in HSE06 is 2.33 eV."]}, "run_times": {"this_property": ["r²SCAN+rVV10 single point, 6 runs: from 5 s to 17 s (both of those: 8 atoms, 98 k-points) on 4 vCPUs (AMD EPYC), summing to 54 s.", "r²SCAN+rVV10 relaxation in a fixed cell, 2 runs (4 atoms, 49 k-points, cell with vacuum): 11 s (3 steps) and 15 s (4 steps) on 4 vCPUs (AMD EPYC).", "r²SCAN+rVV10 single point with band energies, 2 runs (4 atoms, 49 k-points, cell with vacuum): 9 s (bands at 47 k-points) and 10 s (bands at 54 k-points) on 4 vCPUs (AMD EPYC).", "HSE06 single point with band energies, 2 runs (98 k-points): 56 s (8 atoms, bands at 2 k-points) and 69 s (4 atoms, bands at 6 k-points, cell with vacuum) on 16 vCPUs.", "Together these used 40 vCPU-minutes."]}}